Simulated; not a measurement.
{"formula": "NbNi5Ga4", "space_group": "P4/mmm", "property": "optical response and colour of a metal", "method": {"name": "r²SCAN", "program": "dft", "known_error": "In our tests on 21 metals, its reflectance near 633 nm missed the measured one by 4 percentage points in the median, but by 19 to 28 in copper, TiN and AuAl₂, and in an earlier test by 38 in VN."}, "notes": ["The spectrum is that of independent particles, without local fields or spin–orbit coupling. The free electrons' damping isn't calculated, but taken as 0.1 eV. The transitions between bands are smeared by 0.1 eV, and their lifetimes, which would smooth peaks and dips, are left out.", "A reflectance is a flat surface's at normal incidence, and the colour is that of its mirror reflection in daylight. They and ε are means over polarisations. The film is free-standing and has that mean ε, and the sunlight is AM1.5G. The sphere is far smaller than the wavelength, and a value for a range is a mean over photon energy.", "The lowest plasmon is taken as the first energy at which ε₁ rises through zero with an ε₂ under 2, or under 5 if that zero is sharp. The strongest peak of energy loss can lie far higher. Over 8 eV ε₁ often grazes zero, so the plasmon can be many eV wide, and another zero could have counted. Its energy hasn't been tested against measurement."], "structure": {"cell": {"a": 2.834, "c": 15.354}, "sites": [["Nb", "1a", 0, 0, 0], ["Ni", "1d", 0.5, 0.5, 0.5], ["Ni", "2h", 0.5, 0.5, 0.1194], ["Ni", "2h", 0.5, 0.5, 0.3076], ["Ga", "2g", 0, 0, 0.2109], ["Ga", "2g", 0, 0, 0.4039]], "relaxed_in": "r²SCAN", "starting_structure": "a calculated one from the Alexandria database"}, "values": {"unscreened_plasma_energy_of_free_electrons_eV": 6.12, "least_unscreened_plasma_energy_over_polarisations_eV": 5.01, "polarisation_of_plasmon_and_onset": "across c", "lowest_plasmon_eV": 18.24, "interband_onset_eV": null, "reflectance_percent": {"450 nm": 45, "550 nm": 43, "633 nm": 46, "650 nm": 47}, "permittivity_at_633_nm": {"ε1": -0.39, "ε2": 12}, "interband_ε2": {"0.5 eV": 53, "0.75 eV": 26, "1 eV": 14, "1.25 eV": 10, "1.5 eV": 11, "2 eV": 11, "3 eV": 12, "5 eV": 11}, "plasmonic_quality_−ε1/ε2_at_633_nm": 0.03, "colour_CIELAB": {"L*": 72, "a*": 2, "b*": -2, "C*": 3}, "sunlight_absorbed_by_an_opaque_piece_percent": 39, "daylight_through_a_10_nm_film_percent": 35, "width_of_hyperbolic_range_eV": 0.0, "absorption_of_a_small_sphere_in_water_um2_per_um3": {"400 to 700 nm": 19, "700 to 1350 nm": 7.7}, "mean_interband_ε2_from_800_to_2500_nm": 20}, "ground_state": {"method": "r²SCAN", "program": "dft", "energy_above_hull_meV_per_atom": 66, "magnetic_order": "none"}, "notes_on_the_results": {"notes": ["The free electrons' plasma energy is 6.12 eV (6.6 across c and 5.0 along c). The plasmon is given for light polarised across c, where the crystal conducts best. That polarisation's ε₁ first rises through zero at 1.88 eV, but with an ε₂ of 12 that is too damped to count as a plasmon. The lowest zero that is sharp, or has little loss, is the plasmon at 18.24 eV.", "Up to 8 eV, the mean ε₂ of the transitions between bands has local peaks of 14 at 2.6 eV, 14 at 4.5 eV and 14 at 5.9 eV. For light polarised across c, the ε₂ of the transitions between bands is already over 1 at 0.3 eV, the lowest energy that is looked at, so no onset is given. A clear window, in which it stays under 1 just above the plasmon, is looked for only where the plasmon lies under 5 eV.", "At 633 nm, by axis, ε is 0.51 + 13i across c and −2.2 + 9.8i along c.", "Between 0.5 and 5 eV, a small sphere of it in water absorbs with its most prominent peak at 3.34 eV, where its cross-section for each volume is 30 μm² per μm³ and ε is 0.87 + 9.9i for the polarisation that absorbs most. By 5 eV that cross-section has risen further, to 43. The sphere's plasmon needs ε₁ near −3.5 and a small ε₂.", "From 4.59 eV to 5.15 eV, ε₁ is negative for one polarisation and positive for another, and that is the widest of several such stretches. But to count as hyperbolic it has to be larger in size than ε₂ in both, and no such range is 0.05 eV wide. Within that stretch it comes nearest at 4.88 eV, where ε is −1.4 + 12i across c and 6.1 + 12i along c."]}, "run_times": {"this_property": ["r²SCAN single point with independent-particle optics (10 atoms, 484 k-points, 242-point k-mesh for the optics, 151 bands, k·p interpolation between the k-points): 3.3 min on 4 vCPUs (Intel Xeon)."]}}